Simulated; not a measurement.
{"formula": "MnAu2Zn8", "space_group": "Immm", "property": "plasma frequency and Fermi velocity", "method": {"name": "r²SCAN", "program": "The DFT code and BoltzTraP2 26.3.1", "known_error": "In our tests on 28 metals, its plasma frequencies missed the measured ones by 13% in the median and were mostly too high, most of all in the magnets Fe and FeSn, at 1.7 and 2.6 times the measured."}, "notes": ["BoltzTraP2 interpolated the bands from 1408 irreducible k-points. The sums over the Fermi surface are at 300 K, without spin–orbit coupling. The plasma frequency is Drude's, unscreened. All electrons are taken to have one mean free path λ, which isn't calculated. Correlations that make electrons heavier are left out.", "These are the figures of the magnetic order that is given, and can change much with that order.", "The remaining notes are on the crystal's structure and ground state.", "r²SCAN can give a metal moments that are too large, or that the real one lacks, and can choose the wrong order."], "values": {"plasma_frequency_eV": 6.01, "rms_fermi_velocity_1e5_m_per_s": 8.62, "resistivity_times_mean_free_path_1e-16_ohm_m2": 13.2, "lowest_plasma_frequency_eV": 5.03, "highest_plasma_frequency_eV": 7.07, "resistivity_times_mean_free_path_along_best_axis_1e-16_ohm_m2": 9.83, "resistivity_times_mean_free_path_along_worst_axis_1e-16_ohm_m2": 18.0, "spin_polarisation_of_current_percent": 41}, "structure": {"cell": {"a": 4.267, "b": 7.128, "c": 10.911}, "sites": [["Mn", "2a", 0, 0, 0], ["Au", "4i", 0, 0, 0.2898], ["Zn", "4h", 0, 0.2052, 0.5], ["Zn", "4j", 0.5, 0, 0.1472], ["Zn", "8l", 0, 0.301, 0.137]], "relaxed_in": "r²SCAN", "starting_structure": "a calculated one from the Alexandria database"}, "ground_state": {"method": "r²SCAN", "program": "dft", "energy_above_hull_meV_per_atom": 27, "magnetic_order": "ferromagnetic"}, "notes_on_the_results": {"notes": ["The plasma frequency is 7.07 eV along a, 5.77 along b and 5.03 along c, with a root mean square of 6.01.", "The resistivity times λ is 9.83 × 10⁻¹⁶ Ω m² along a, 14.3 along b and 18.0 along c, with a harmonic mean of 13.2.", "The mean plasma frequency is 5.05 eV for the majority spin and 3.27 eV for the minority spin, which add in squares. In these sums the two spins have 0.12 and 0.16 states per eV and atom, with root-mean-square velocities of 11.0 and 6.22 × 10⁵ m/s. With one relaxation time, the current's spin polarisation is 41%, in favour of the majority spin."]}, "run_times": {"this_property": ["r²SCAN single point with band energies, 10 runs (11 atoms, 576 k-points, spin-polarised): from 23 s (bands at 98 k-points) to 56 s (bands at 320 k-points) on 16 vCPUs (AMD EPYC), summing to 6.5 min.", "BoltzTraP2, band interpolation and Boltzmann transport, 4 runs (11 atoms): from 20 s (12 bands, 537 irreducible k-points) to 40 s (12 bands, 1,408 irreducible k-points) on 4 vCPUs (AMD EPYC), summing to 1.8 min.", "Together these used 1.9 vCPU-hours."]}}